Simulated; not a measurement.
{"formula": "MnFeSi", "space_group": "Pnma", "property": "band gap", "method": {"name": "HSE06, without phonons or spin–orbit coupling", "program": "dft", "known_error": "In our tests HSE06 closed several narrow gaps, of up to 0.3 eV, and an optical one of 0.75 eV. A zero can also be false where the real crystal has a lower symmetry."}, "notes": ["The remaining notes are on the crystal's structure and ground state.", "r²SCAN can give a metal moments that are too large, or that the real one lacks, and can choose the wrong order.", "r²SCAN's large moments on Mn made several metals' volumes over 5% too large in our tests."], "caution": "The crystal's structure or ground state is in some doubt; see the notes after the results.", "structure": {"cell": {"a": 6.325, "b": 3.16, "c": 7.346}, "sites": [["Mn", "4c", 0.0483, 0.25, 0.164], ["Fe", "4c", 0.1291, 0.25, 0.5678], ["Si", "4c", 0.2522, 0.25, 0.8652]], "relaxed_in": "r²SCAN", "starting_structure": "a calculated one from the Open Quantum Materials Database"}, "values": {"band_gap_eV": 0.0}, "ground_state": {"method": "r²SCAN", "program": "dft", "energy_above_hull_meV_per_atom": 0, "band_gap_eV": 0.0, "magnetic_order": "ferromagnetic"}, "notes_on_the_results": {"notes": ["Neither spin has a gap at the Fermi level in HSE06.", "The remaining notes are on the crystal's structure and ground state.", "The crystal's relaxation moved far from the starting structure."]}, "run_times": {"this_property": ["HSE06 single point with band energies (12 atoms, 108 k-points, bands at 9 k-points, spin-polarised): 69 s on 16 vCPUs (AMD EPYC).", "HSE06 single point (12 atoms, 108 k-points, spin-polarised): 40 s on 16 vCPUs (AMD EPYC).", "Together these used 29 vCPU-minutes."]}}